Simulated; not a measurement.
{"formula": "EuMgZnAs2", "space_group": "P3m1", "property": "band gap", "method": {"name": "HSE06, without phonons or spin–orbit coupling", "program": "our DFT code", "known_error": "In our tests on three rock-salt chalcogenides of divalent europium, HSE06's gap was 1 to 1.5 eV narrower than the measured one, and we have no test on its other compounds."}, "notes": ["The least direct gap is taken within one spin.", "With divalent europium this gap depends on the code: VASP's is usually about 0.3 eV narrower than our DFT code's.", "HSE06 with spin–orbit coupling isn't set up here for magnets.", "The remaining notes are on the crystal's structure and ground state.", "r²SCAN can make the volume of a compound of divalent Eu 5% too small.", "r²SCAN can choose the wrong magnetic order in a metal."], "caution": "The crystal's structure or ground state is in some doubt; see the notes after the results.", "structure": {"cell": {"a": 4.29, "c": 7.171}, "sites": [["Eu", "1a", 0, 0, 0], ["Mg", "1b", "1/3", "2/3", 0.378], ["Zn", "1c", "2/3", "1/3", 0.6334], ["As", "1b", "1/3", "2/3", 0.7445], ["As", "1c", "2/3", "1/3", 0.2648]], "relaxed_in": "r²SCAN", "starting_structure": "a calculated one from the Open Quantum Materials Database"}, "values": {"band_gap_eV": 0.86, "gap_type": "indirect", "valence_top_at": "Γ", "conduction_bottom_at": "M", "least_direct_gap_eV": 0.96, "least_direct_gap_at": "Γ", "band_gap_with_spin_orbit_eV": null}, "ground_state": {"method": "r²SCAN", "program": "our DFT code", "energy_above_hull_meV_per_atom": 0, "band_gap_eV": 0.0, "magnetic_order": "ferromagnetic", "kind_of_order_is_decided_in_this_method": false}, "notes_on_the_results": {"notes": ["Both edges belong to the majority spin.", "The structure was relaxed as a metal's, since r²SCAN leaves it no gap.", "The remaining notes are on the crystal's structure and ground state.", "The magnetic order is undecided, since the lowest states are too close to rank with confidence.", "r²SCAN puts europium's filled 4f states too high, which often closes a gap, and then makes its magnetic order unreliable. In that functional the crystal's electrons nearly fill whole bands, so the real one may well be a semiconductor."]}, "run_times": {"this_property": ["Our DFT code, HSE06 single point with band energies, 3 runs (5 atoms, 196 k-points, bands at 4 k-points, spin-polarised): 73 s to 1.7 min each on 16 vCPUs (Intel Xeon), summing to 4.5 min.", "Our DFT code, PBEsol+U single point, 2 runs (5 atoms, 36 k-points, spin-polarised): 8 s each on 4 vCPUs (Intel Xeon).", "Our DFT code, PBEsol+U search for the lowest filling of the orbitals (5 atoms, 36 k-points, spin-polarised, light settings): 15 s on 4 vCPUs (Intel Xeon).", "Together these used 75 vCPU-minutes."]}}